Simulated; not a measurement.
{"formula": "MgVO3", "space_group": "Cmcm", "property": "lattice thermal conductivity", "of": {"temperature_K": 600}, "method": {"name": "the phonons' Boltzmann equation with three-phonon, four-phonon and isotope scattering but none by spins, and wave-like tunnelling between branches, on forces from r²SCAN+U", "program": "The DFT code, phono3py 4.13 and FourPhonon 1.3, with our own scripts for the force constants", "known_error": "In our test of r²SCAN near 300 K on 7 crystals with such strongly damped phonons, it was typically a factor of 1.4 from the measured value, and mostly too low. None of those was a metal or a magnet, or held hydrogen."}, "notes": ["The conductivity is a mean over directions, for the perfect lattice as it is at 0 K, whether or not that survives to this temperature.", "The force constants were fitted to the forces in 64 randomly displaced supercells, with Born charges found by perturbation theory with PBEsol+U, on the crystal as relaxed in that, with a U of 2.4 eV on V.", "The strongest bonds set the cubic forces' share, which says little of a loosely held atom.", "The carriers' medians are weighted by the heat that each mode carries, and that of the free path needn't be the product of the other two. These medians follow whichever modes still carry the heat, so more scattering can raise them.", "Branches are counted from the lowest at each wavevector.", "The phonons' mesh has 810 wavevectors, and a listed mode's share of the heat is that of all its equivalent wavevectors together. The modes nearest Γ also stand for the longer waves that the mesh misses, so their shares, and those of the lowest frequencies, depend on the mesh. The four-phonon rates are sampled at random, so the lifetime and share of a mode that is scattered mostly that way can be far off.", "Tunnelling between branches is in the conductivity, and is left out of the shares of the heat and of the medians.", "The grains' walls are taken to scatter every phonon. The values by axis within one grain have the bulk crystal's tunnelling.", "An element's sites are numbered in the order in which the structure lists them.", "The heat capacity and the diffusivity too are the vibrations' alone.", "Wavevectors q are in the reciprocal axes of the conventional cell. After ≡ comes the shortest equivalent one.", "The remaining notes are on the crystal's structure and ground state.", "r²SCAN+U can choose the wrong magnetic order, or give one to a crystal that really has none.", "A U can give moments to a compound with one d electron that really has none, as it does the metal SrVO₃, and VO₂, whose ions really pair."], "caution": "Some of these results are doubtful; see the notes after them.", "values": {"conductivity_W_per_m_K": 5.5, "conductivity_by_axis_W_per_m_K": {"a": 5.9, "b": 4.4, "c": 6.3}, "isotopically_pure_conductivity_W_per_m_K": 5.5, "conductivity_in_100_nm_grains_W_per_m_K": 4.2, "conductivity_by_axis_within_one_100_nm_grain_W_per_m_K": {"a": 4.3, "b": 3.3, "c": 5.0}, "frequency_below_which_heat_is_carried_in_100_nm_grains_cm-1": {"50%": 102, "90%": 527}, "percent_of_heat_by_the_lowest_three_branches_in_100_nm_grains": 55, "lattice_thermal_diffusivity_mm2_per_s": 2.0, "isochoric_heat_capacity_MJ_per_m3_K": 2.7, "heat_carriers": {"median_free_path_nm": 17, "median_speed_km_per_s": 3.9, "median_lifetime_ps": 4.4, "percent_of_heat_capacity_that_carries_half_the_heat": 0.88}, "frequency_below_which_heat_is_carried_cm-1": {"50%": 73, "90%": 491}, "percent_of_heat_by_frequency_cm-1": {"0 to 100": 62, "100 to 200": 12, "200 to 300": 8, "300 to 400": 5, "400 to 500": 4, "500 to 600": 6, "over 600": 3}, "percent_of_heat_by_branch": {"1": 17, "2": 33, "3": 16, "4": 4, "5": 3, "6": 1, "7 to 30": 26}, "modes_that_carry_the_most_heat": [{"branch": 2, "at": "q = (1/9, 0, 1/9)", "equivalent_wavevectors": 4, "frequency_cm-1": 56, "speed_km_per_s": 5.3, "lifetime_ps": 35, "percent_of_heat": 4.8}, {"branch": 2, "at": "q = (1/9, 1/5, 1/9)", "equivalent_wavevectors": 8, "frequency_cm-1": 59, "speed_km_per_s": 5.2, "lifetime_ps": 20, "percent_of_heat": 4.6}, {"branch": 3, "at": "q = (1/9, 0, 0)", "equivalent_wavevectors": 2, "frequency_cm-1": 61, "speed_km_per_s": 8.2, "lifetime_ps": 19, "percent_of_heat": 3.6}, {"branch": 3, "at": "q = (0, 0, 1/9)", "equivalent_wavevectors": 2, "frequency_cm-1": 63, "speed_km_per_s": 8.3, "lifetime_ps": 12, "percent_of_heat": 2.4}, {"branch": 2, "at": "q = (0, 1/5, 1/9)", "equivalent_wavevectors": 4, "frequency_cm-1": 44, "speed_km_per_s": 4.7, "lifetime_ps": 22, "percent_of_heat": 2.3}, {"branch": 3, "at": "q = (0, 1/5, 0)", "equivalent_wavevectors": 2, "frequency_cm-1": 53, "speed_km_per_s": 8.0, "lifetime_ps": 13, "percent_of_heat": 2.1}, {"branch": 1, "at": "q = (1/9, 1/5, 1/9)", "equivalent_wavevectors": 8, "frequency_cm-1": 44, "speed_km_per_s": 3.8, "lifetime_ps": 16, "percent_of_heat": 2.0}, {"branch": 2, "at": "q = (1/9, 1/5, 0)", "equivalent_wavevectors": 4, "frequency_cm-1": 45, "speed_km_per_s": 4.7, "lifetime_ps": 17, "percent_of_heat": 1.7}], "heat_capacity_weighted_anharmonic_linewidth_percent_of_frequency": 4.1, "that_linewidth_without_four_phonon_scattering_percent": 2.7, "cubic_forces_at_classical_thermal_displacements_percent_of_harmonic": 21, "four_phonon_percent_of_heat_carrying_phonons_scattering": 34, "tunnelling_percent_of_conductivity": 10}, "structure": {"cell": {"a": 5.258, "b": 10.106, "c": 5.228}, "sites": [["Mg", "4c", 0, 0.0744, 0.25], ["V", "4c", 0, 0.4294, 0.25], ["O", "4c", 0, 0.2662, 0.25], ["O", "8e", 0.2623, 0, 0]], "relaxed_in": "r²SCAN+U (U = 1 eV on V)", "starting_structure": "a calculated one from the Materials Project"}, "ground_state": {"method": "r²SCAN+U", "program": "dft", "energy_above_hull_meV_per_atom": 0, "magnetic_order": "antiferromagnetic", "kind_of_order_is_decided_in_this_method": false}, "notes_on_the_results": {"notes": ["The forces are those of the antiferromagnetic state that was calculated, at 0 K. Its spins or orbitals then have less symmetry than the crystal, so the fit averages the force constants over their domains, and misses the harmonic forces by 0.8%. Heat that the spins carry is left out, and so is their scattering of phonons. That scattering would lower the lattice's part, above all where the spins are disordered. In our test at 300 K, MnF₂, MnO and MnTe, and NiO and Fe₂O₃ with a U, came out at 0.7 to 1.4 times their measured conductivities, but Cr₂O₃ at 3.4 times.", "The conductivity would be 61% higher without four-phonon scattering, and 1% lower in the relaxation-time approximation.", "Our own correction for the longest sound waves, which phono3py's mesh samples poorly, gives 12% of the conductivity.", "Tunnelling isn't calculated again for the mean values without four-phonon scattering, with one isotope of each element and in grains, but is held at 0.54 W/(m K).", "By the fitted force constants, the lowest optical mode at Γ is 92 cm⁻¹, moving the atoms mostly along a, with 84% of its kinetic energy on O (64% on O1 and 20% on O2) and 13% on V; and the lowest mode of the waves that double the cell, at the zone-boundary point q = (1, 0, 0) ≡ (0, 1, 0), is 58 cm⁻¹, moving the atoms mostly along c, with 46% of its kinetic energy on V, 38% on O (27% on O2 and 11% on O1) and 16% on Mg.", "At 600 K its phonons are strongly damped. Heat then also shifts their frequencies, which is left out, and can change the value by a third or more.", "A separate calculation of its harmonic spectrum, by frozen waves, found no imaginary mode at its own wavevectors.", "The remaining notes are on the crystal's structure and ground state.", "The magnetic order is undecided, since the lowest states are too close to rank with confidence.", "The gap depends on the order: in r²SCAN+U and on the same k-points, another state, with a net moment of 1.0 μB per formula unit, has a gap that is 0.14 eV narrower."]}, "run_times": {"this_property": ["Drawing of randomly displaced supercells: 2 s on 4 vCPUs (AMD EPYC).", "r²SCAN+U single point, 68 runs (spin-polarised): from 14 s (60 atoms, 4 k-points) to 64 s (100 atoms, 6 k-points) on 16 vCPUs (AMD EPYC), summing to 36 min.", "PBEsol+U single point, 4 runs (20 atoms, spin-polarised): from 9 s to 14 s (both of those: 36 k-points) on 4 vCPUs (AMD EPYC), summing to 42 s.", "PBEsol+U single point (20 atoms, 150 k-points, spin-polarised): 16 s on 16 vCPUs (AMD EPYC).", "PBEsol+U search for the lowest filling of the orbitals, 2 runs (20 atoms, 8 k-points, spin-polarised, light settings): 5 to 6 s each on 4 vCPUs (AMD EPYC).", "PBEsol+U relaxation (20 atoms, 36 k-points, spin-polarised, 5 steps): 8 s on 16 vCPUs (AMD EPYC).", "PBEsol+U single point with band energies, 2 runs (20 atoms, 150 k-points, spin-polarised): 14 s (bands at 34 k-points) and 30 s (bands at 91 k-points) on 16 vCPUs (AMD EPYC).", "PBEsol+U DFPT permittivity and Born charges with their ground state (20 atoms, 60 k-points, 144-point k-mesh for the field's response in a reduced basis, spin-polarised): 3.2 min on 16 vCPUs (AMD EPYC).", "phono3py and FourPhonon, phonon Boltzmann transport with three-phonon scattering and randomly sampled four-phonon processes, after a fit of force constants to given forces (10 atoms, 810 three-phonon q-points): 3.1 min on 16 vCPUs (AMD EPYC).", "Together these used 12 vCPU-hours."]}}